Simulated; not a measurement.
{"formula": "Er2OBr3", "space_group": "C2/m", "property": "electric field gradients and quadrupole couplings", "method": {"name": "r²SCAN+rVV10", "program": "our DFT code", "known_error": "In our tests on 74 crystals, 83 quadrupole couplings of various elements lay typically 10% from the measured ones, and within 25% four times in five, though small ones can be far off."}, "notes": ["The gradients are for atoms at rest. Vzz is the tensor's principal value of largest size. A coupling is the size of eQVzz/h, for the isotope's tabulated quadrupole moment Q (Stone, IAEA, INDC(NDS)-0833, 2021). A site's number counts its element's sites in the structure's order.", "Any hyperfine field from the 4f moments of Er is left out.", "The remaining notes are on the crystal's structure and ground state.", "Er is calculated as trivalent, with its 4f electrons held in the core, so their moment and levels are left out. Its PAW file is pslibrary's, regenerated with an added f projector that was set by agreement with VASP.", "The gap of a halide in r²SCAN+rVV10 is typically 25 to 35% too narrow, by our tests."], "caution": "Some of these results are doubtful; see the notes after them.", "structure": {"cell": {"a": 16.65, "b": 3.858, "c": 10.706, "beta": 121.58}, "sites": [["Er", "4i", 0.0756, 0, 0.4557], ["Er", "4i", 0.3695, 0, 0.2208], ["O", "4i", 0.081, 0, 0.6682], ["Br", "4i", 0.1643, 0, 0.0135], ["Br", "4i", 0.2765, 0, 0.3842], ["Br", "4i", 0.455, 0, 0.7667]], "relaxed_in": "r²SCAN+rVV10", "starting_structure": "a calculated one from the Alexandria database"}, "values": {"sites": {"Er1": {"Vzz_1e21_V_per_m2": null}, "Er2": {"Vzz_1e21_V_per_m2": null}, "O": {"Vzz_1e21_V_per_m2": -1.48, "asymmetry": 0.53, "isotope": "17O", "quadrupole_coupling_size_MHz": 0.916, "highest_NQR_line_MHz": 0.262}, "Br1": {"Vzz_1e21_V_per_m2": -6.45, "asymmetry": 0.92, "Vzz_axis": "at 59° to its shortest bond (to Er)", "isotope": "79Br", "quadrupole_coupling_size_MHz": 48.1, "highest_NQR_line_MHz": 27.2}, "Br2": {"Vzz_1e21_V_per_m2": 7.05, "asymmetry": 0.98, "isotope": "79Br", "quadrupole_coupling_size_MHz": 52.6, "highest_NQR_line_MHz": 30.2}, "Br3": {"Vzz_1e21_V_per_m2": 6.34, "asymmetry": 0.72, "Vzz_axis": "at 33° to its shortest bond (to Er)", "isotope": "79Br", "quadrupole_coupling_size_MHz": 47.3, "highest_NQR_line_MHz": 25.6}}}, "ground_state": {"method": "r²SCAN+rVV10", "program": "our DFT code", "energy_above_hull_meV_per_atom": 13, "magnetic_order_without_4f_moments": "none"}, "notes_on_the_results": {"notes": ["In 10²¹ V/m², Vzz comes out as −9.82 (asymmetry 0.56) at Er1 and −22.0 (asymmetry 0.57) at Er2. That isn't given as a value, since the 4f electrons are frozen as a round shell, which leaves out their own gradient.", "By Löwdin's projections, Br1's p orbital along the axis of Vzz holds 1.85 electrons, and the two across it 1.78 each on average; Br2's p orbital along the axis of Vzz holds 1.75 electrons, and the two across it 1.80 each on average; Br3's p orbital along the axis of Vzz holds 1.75 electrons, and the two across it 1.79 each on average. These counts move charge from anions to cations, so they compare only between sites with like neighbours, and to about 0.03 electron. In our tests an imbalance of under 0.2 electron followed the gradient poorly.", "Where the asymmetry is near 1, Vzz's sign and axis say little."]}, "run_times": {"this_property": ["Our DFT code, r²SCAN+rVV10 single point with electric field gradients (12 atoms, 144 k-points): 15 s on 16 vCPUs (Intel Xeon).", "Our DFT code, r²SCAN+rVV10 single point (12 atoms, 144 k-points): 21 s on 16 vCPUs (Intel Xeon).", "Together these used 9.6 vCPU-minutes."]}}